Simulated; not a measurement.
{"formula": "C8H20N6O4S2", "space_group": "P-1", "property": "band gap under pressure", "method": {"name": "r²SCAN+rVV10, from cells of slightly less and more volume with the shape and atoms relaxed, at 0 K", "program": "dft", "known_error": "In our tests of r²SCAN on nine mostly stiff crystals without moments, the gap's dE/d ln V was on average 1.0 eV from the measured one and its dE/dP 7 meV per GPa, though a soft crystal's error per GPa can be many times that."}, "notes": ["Its molecules, chains or layers are only weakly bound to one another, so the modulus, and any slope per GPa, is rough.", "The remaining notes are on the crystal's structure and ground state.", "In a crystal of molecules, the gap in r²SCAN+rVV10 was typically 35 to 45% narrower than by G₀W₀ in our tests."], "caution": "Some of these results are doubtful; see the notes after them.", "structure": {"cell": {"a": 6.21, "b": 6.51, "c": 9.199, "alpha": 80.92, "beta": 80.06, "gamma": 75.84}, "sites": [["C", "2i", 0.105, 0.4054, 0.4903], ["C", "2i", 0.2337, 0.0227, 0.1167], ["C", "2i", 0.3195, 0.8996, 0.7161], ["C", "2i", 0.379, 0.6918, 0.8149], ["H", "2i", 0.0546, 0.6381, 0.8596], ["H", "2i", 0.1583, 0.9983, 0.7571], ["H", "2i", 0.177, 0.7887, 0.5623], ["H", "2i", 0.22, 0.5033, 0.7227], ["H", "2i", 0.2491, 0.4194, 0.9014], ["H", "2i", 0.2633, 1.0084, 0.4956], ["H", "2i", 0.3823, 0.7258, 0.9266], ["H", "2i", 0.4477, 0.9892, 0.7128], ["H", "2i", 0.4556, 0.7701, 0.5143], ["H", "2i", 0.4557, 0.3994, 0.2254], ["O", "2i", 0.0926, 0.2614, 0.418], ["O", "2i", 0.2733, 0.41, 0.5475], ["N", "2i", 0.2113, 0.1921, 0.0458], ["N", "2i", 0.2158, 0.5548, 0.8248], ["N", "2i", 0.3074, 0.864, 0.5618], ["S", "2i", 0.2586, 0.7918, 0.2177]], "relaxed_in": "r²SCAN+rVV10", "starting_structure": "a measured one from the Crystallography Open Database"}, "values": {"gap_slope_with_pressure_meV_per_GPa": -40.9, "gap_slope_with_log_volume_eV": 0.68, "least_direct_gap_slope_with_log_volume_eV": 0.93, "hydrostatic_bulk_modulus_GPa": 16.7}, "ground_state": {"method": "r²SCAN+rVV10", "program": "dft", "energy_above_hull_meV_per_atom": 114, "band_gap_eV": 3.32, "magnetic_order": "none"}, "notes_on_the_results": {"notes": ["With 2% less and more volume (steps of 0.02 in ln V), and the shape and atoms relaxed, the pressure changes by +0.36 and −0.31 GPa, which is a bulk modulus of 16.7 GPa. Each 1% of volume changes a by 0.36%, b by 0.36% and c by 0.41%, and the angles too.", "The r²SCAN+rVV10 gap changes by −14 meV when squeezed and by +13 meV when stretched, so dE/d ln V is 0.68 eV and dE/dP is −40.9 meV per GPa.", "The least direct gap changes by −19 meV when squeezed and by +18 meV when stretched, so its dE/d ln V is 0.93 eV and its dE/dP is −56.1 meV per GPa.", "A slope of under 1 eV in the volume is within the method's error, so even its sign is unsure.", "The remaining notes are on the crystal's structure and ground state.", "Its volume ends 6% smaller than in the measured structure from which it began. The calculation leaves out thermal and zero-point expansion."]}, "run_times": {"this_property": ["r²SCAN+rVV10 relaxation in a fixed cell, 11 runs (40 atoms, 108 k-points): from 12 s (1 step) to 1.9 min (8 steps) on 16 vCPUs, summing to 8.9 min.", "r²SCAN+rVV10 single point with band energies, 3 runs (40 atoms, 32 k-points, bands at 68 k-points): 13 to 18 s each on 16 vCPUs (Intel Xeon), summing to 46 s.", "Together these used 2.6 vCPU-hours."]}}